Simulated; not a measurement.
{"formula": "AgMgInSe3", "space_group": "Cm", "property": "a calculation that gave no result", "of": {"calculation": "a switching path"}, "method": {"name": "a switching path, for the crystal as relaxed in r²SCAN+rVV10", "program": "The DFT code for the ground state"}, "notes": ["The remaining notes are on the crystal's structure and ground state.", "r²SCAN+rVV10 puts Cu's and Ag's filled d levels too high, so such a compound's gap is typically 0.6 to 1.1 eV too narrow, and can close."], "structure": {"cell": {"a": 14.105, "b": 4.231, "c": 6.042, "beta": 115.62}, "sites": [["Ag", "2a", 0, 0, 0], ["Mg", "2a", 0.3367, 0, 0.3397], ["In", "2a", 0.6652, 0, 0.652], ["Se", "2a", 0.1716, 0, 0.9194], ["Se", "2a", 0.4973, 0, 0.2547], ["Se", "2a", 0.8312, 0, 0.5721]], "relaxed_in": "r²SCAN+rVV10", "starting_structure": "a calculated one, made by putting other elements into a structure from the Materials Project or the Crystallography Open Database and relaxing it with the learned potential PET-OMat"}, "ground_state": {"method": "r²SCAN+rVV10", "program": "dft", "energy_above_hull_meV_per_atom": 26, "magnetic_order": "none"}, "notes_on_the_results": {"notes": ["The polarisation would be the change from a reference, a non-polar structure halfway to the reversed crystal, and each one that DFT was given couldn't be relaxed, or changed too far as it relaxed. The search found only far references, which take a large shear, or a shift of over 1.2 Å for some atom or 0.56 Å as a root mean square. A real crystal may well not switch by so long a route. Of three far references that were found, DFT was given only the nearest two."]}, "run_times": {"this_calculation": ["The learned potential PET-OMat, screening of polarisation-switching paths (6 atoms, 3 paths): 20 s on 4 vCPUs (AMD EPYC).", "r²SCAN+rVV10 relaxation, 5 runs (6 atoms): from 13 s (144 k-points, 5 steps) to 48 s (648 k-points, 7 steps) on 16 vCPUs (AMD EPYC), summing to 2.6 min.", "r²SCAN+rVV10 single point (6 atoms, 280 k-points): 15 s on 16 vCPUs (AMD EPYC).", "Together these used 47 vCPU-minutes."]}}